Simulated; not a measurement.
{"pair": "I–Bi", "atomic_numbers": [53, 83], "series": ["Short-range repulsion between I and another atom", "Short-range repulsion between Bi and another atom"], "about": "The energy of two neutral atoms as they're pushed together, over that of the separate atoms in the same method. It sets how an ion scatters and slows in plasma etching, sputtering and implantation. Each value is that of the lowest electronic state found with the nuclei at rest. A real collision can be too fast to stay in that state, and can eject electrons, and in a solid the neighbours change the last few eV.", "method": "All-electron calculations in PySCF, spin-unrestricted, with scalar relativity (spin-free X2C), Gaussian nuclei, density fitting and no spin–orbit coupling. The basis is Dyall's uncontracted all-electron triple-zeta one, to which we added even-tempered diffuse functions, and d and f functions in its gaps. It has no counterpoise correction. Of the functionals, r²SCAN is the main one, and only ωB97M-V has a term for dispersion.", "search": "At each distance r²SCAN searched the spins and the numbers of filled σ, π, δ and φ orbitals, in the like double-zeta basis, with real orbitals and the symmetry C2v. It moved one electron at a time, tried the neighbouring distances' configurations and orbitals, and tried opposite spins on the two atoms. The other methods ranked up to twelve of its configurations within 2 eV of its lowest, in that basis. Its own lowest few and each of theirs were then run in the triple-zeta basis, where each method gives its lowest. They all start from r²SCAN's orbitals, so they can miss a state that it puts higher or lacks, as where Hartree–Fock would part the two spins further, or slide into another of the same symmetry. No solution's stability was tested, so one may be a saddle point, and too high. For each free atom, up to eight within 2 eV were run in every method. A d-block atom was also run from every high-spin filling of its s and d orbitals, and of their hybrids. Under about 100 eV, Hartree–Fock then made a like search of its own for the pair, and gives the lower of its two results. MP2 and CCSD(T) weren't run on that search's states.", "correlated_methods": "CCSD(T) is unrestricted MP2 in the triple-zeta basis, plus the difference between CCSD(T) and MP2 in the double-zeta one, without its highest empty orbitals. For the pair it's the lowest over the configurations that are lowest in r²SCAN, ωB97M-V or MP2. A run with an amplitude over 0.6 has broken down, and isn't counted, for the pair or for an atom. CCSD(T) also needs the same Hartree–Fock determinant in both bases. So under 100 eV it isn't given where a jump in the difference between their MP2 correlation energies suggests otherwise, as at about 0.2% of points. MP2 and CCSD(T) correlate the outer 32 of the 136 electrons, and are given only at distances where a gap still lies between those and the rest. In MP2 tests of four heavy pairs that freeze shallow shells, that raised the repulsion by up to 4% at 20 to 110 eV, and by up to 16% at a few eV.", "formulas": "ZBL, Kr–C and Molière aren't calculations of this pair. They're the general screened Coulomb formulas that simulators of sputtering and implantation use, with the last two on Firsov's screening length, as in SDTrimSP's manual (Mutzke et al., report IPP 2019-02).", "numerical_checks": "A sample of 89 pairs was searched again, about twice as widely. Atoms with open d shells are the hardest to search, and there is one such atom in 39 of those pairs, and two in 14. Of the sample's 1845 distances, the second search was over 0.05 eV lower at 5 (at worst by 0.08 eV, for Mg–La at 2.2 Å, or 4% of its energy of 2.11 eV), and the first at 4 (at worst by 0.12 eV, for Br–Zr at 2 Å, or 7.1% of its energy of -1.67 eV). At 24 test geometries of 12 pairs, a much finer grid, exact integrals on the same density, and dropping fewer nearly dependent functions each moved r²SCAN's repulsion by at most 0.004 eV, and at most 0.7%.", "lab_check": "This sort of pair hasn't been checked against measurements, which we have only for pairs of noble gases. Pairs of noble gases missed our check against 26 curves of 14 pairs, which were fitted to the scattering of fast beams between 1954 and 1974, and mostly come from one review (Leonas, Sov. Phys. Usp. 15, 266 (1973)). At the middles of those curves, from 0.4 to 78 eV, r²SCAN's closest approach is off by a mean 5.4% (the mark was 5%, the signed mean is +3.7% and the worst 13%), CCSD(T)'s by 5.4% and the ZBL formula's by 9.7%. In its changes between pairs, of a mean 0.61 Å, r²SCAN is off by 21% (the mark was a third), with the right sign in 219 of the 222 over 0.1 Å.", "doubts": ["All the methods lack spin–orbit coupling, which is strong in Bi. In rough tests of six pairs with W, Pt, Pb or Bi (smeared r²SCAN without spin, in the double-zeta basis), it raised the repulsion by 8 to 48% at 2 to 5 eV, and moved it by up to 5% near 35 eV, and by at most 0.6% over 200 eV. So the last few eV are probably too low, and the free atom's spin needn't be the real one's."], "free_atoms_in_r²SCAN": {"I": {"spin": 1, "highest_filled_level_eV": -7.0}, "Bi": {"spin": 3, "highest_filled_level_eV": -5.56}}, "energies_eV": [{"distance_Å": 0.4, "r²SCAN": 9323.7, "LDA": 9298.3, "PBE0": 9317.8, "ωB97M-V": 9323.2, "Hartree–Fock": 9340.2, "ZBL": 10261.4, "Kr–C": 8786.7, "Molière": 10732.9}, {"distance_Å": 0.45, "r²SCAN": 6570.8, "LDA": 6549.3, "PBE0": 6566.6, "ωB97M-V": 6571.3, "Hartree–Fock": 6587.9, "ZBL": 7211.4, "Kr–C": 6087.9, "Molière": 7720.5}, {"distance_Å": 0.5, "r²SCAN": 4793.3, "LDA": 4774.4, "PBE0": 4790.3, "ωB97M-V": 4794.6, "Hartree–Fock": 4811.9, "ZBL": 5184.9, "Kr–C": 4314.7, "Molière": 5636.2}, {"distance_Å": 0.6, "r²SCAN": 2698.7, "LDA": 2682.2, "PBE0": 2697.1, "ωB97M-V": 2701.3, "Hartree–Fock": 2723.0, "ZBL": 2825.6, "Kr–C": 2286.2, "Molière": 3100.1}, {"distance_Å": 0.7, "r²SCAN": 1580.8, "LDA": 1567.7, "PBE0": 1579.9, "ωB97M-V": 1583.3, "Hartree–Fock": 1600.0, "ZBL": 1623.6, "Kr–C": 1277.2, "Molière": 1756.7}, {"distance_Å": 0.8, "r²SCAN": 974.4, "LDA": 963.4, "PBE0": 973.3, "ωB97M-V": 976.2, "Hartree–Fock": 990.0, "MP2": 978.6, "CCSD(T)": 981.7, "ZBL": 970.8, "Kr–C": 740.5, "Molière": 1016.7}, {"distance_Å": 0.9, "r²SCAN": 616.9, "LDA": 607.9, "PBE0": 615.6, "ωB97M-V": 617.7, "Hartree–Fock": 629.1, "MP2": 619.0, "CCSD(T)": 621.4, "ZBL": 599.3, "Kr–C": 440.9, "Molière": 597.8}, {"distance_Å": 1.0, "r²SCAN": 393.8, "LDA": 387.0, "PBE0": 392.8, "ωB97M-V": 394.5, "Hartree–Fock": 402.6, "MP2": 395.0, "CCSD(T)": 396.7, "ZBL": 380.1, "Kr–C": 267.6, "Molière": 355.9}, {"distance_Å": 1.1, "r²SCAN": 255.3, "LDA": 250.0, "PBE0": 254.5, "ωB97M-V": 255.7, "Hartree–Fock": 261.6, "MP2": 255.6, "CCSD(T)": 256.9, "ZBL": 247.0, "Kr–C": 164.8, "Molière": 214.1}, {"distance_Å": 1.2, "r²SCAN": 168.8, "LDA": 164.5, "PBE0": 168.1, "ωB97M-V": 169.0, "Hartree–Fock": 173.5, "MP2": 168.5, "CCSD(T)": 169.6, "ZBL": 163.9, "Kr–C": 102.6, "Molière": 129.8}, {"distance_Å": 1.3, "r²SCAN": 113.5, "LDA": 110.1, "PBE0": 113.0, "ωB97M-V": 113.7, "Hartree–Fock": 117.4, "MP2": 113.0, "CCSD(T)": 114.0, "ZBL": 110.9, "Kr–C": 64.4, "Molière": 79.27}, {"distance_Å": 1.4, "r²SCAN": 77.34, "LDA": 74.4, "PBE0": 76.93, "ωB97M-V": 77.45, "Hartree–Fock": 80.64, "MP2": 76.76, "CCSD(T)": 77.62, "ZBL": 76.41, "Kr–C": 40.71, "Molière": 48.69}, {"distance_Å": 1.5, "r²SCAN": 52.96, "LDA": 50.41, "PBE0": 52.62, "ωB97M-V": 53.04, "Hartree–Fock": 55.91, "MP2": 52.4, "CCSD(T)": 53.18, "ZBL": 53.47, "Kr–C": 25.89, "Molière": 30.07}, {"distance_Å": 1.6, "r²SCAN": 36.15, "LDA": 33.91, "PBE0": 35.87, "ωB97M-V": 36.2, "Hartree–Fock": 38.83, "MP2": 35.65, "CCSD(T)": 36.36, "ZBL": 37.94, "Kr–C": 16.54, "Molière": 18.65}, {"distance_Å": 1.8, "r²SCAN": 16.03, "LDA": 14.28, "PBE0": 15.84, "ωB97M-V": 16.06, "Hartree–Fock": 18.29, "MP2": 15.71, "CCSD(T)": 16.26, "ZBL": 19.81, "Kr–C": 6.832, "Molière": 7.254}, {"distance_Å": 2.0, "r²SCAN": 5.946, "LDA": 4.556, "PBE0": 5.818, "ωB97M-V": 5.98, "Hartree–Fock": 7.902, "MP2": 5.781, "CCSD(T)": 6.203, "ZBL": 10.74, "Kr–C": 2.858, "Molière": 2.857}, {"distance_Å": 2.2, "r²SCAN": 0.985, "LDA": -0.15, "PBE0": 0.912, "ωB97M-V": 1.044, "Hartree–Fock": 2.724, "MP2": 0.947, "CCSD(T)": 1.261, "ZBL": 5.989, "Kr–C": 1.208, "Molière": 1.137}, {"distance_Å": 2.4, "r²SCAN": -1.298, "LDA": -2.257, "PBE0": -1.334, "ωB97M-V": -1.211, "Hartree–Fock": 0.284, "MP2": -1.243, "CCSD(T)": -1.015, "ZBL": 3.41, "Kr–C": 0.515, "Molière": 0.456}, {"distance_Å": 2.6, "r²SCAN": -2.189, "LDA": -3.026, "PBE0": -2.198, "ωB97M-V": -2.073, "Hartree–Fock": -0.721, "MP2": -2.066, "CCSD(T)": -1.905, "ZBL": 1.972, "Kr–C": 0.221, "Molière": 0.184}], "closest_approach": {"about": "The turning point of a head-on collision with that energy in the centre-of-mass frame, by interpolating each method's energies.", "values": [{"energy_eV": 1, "distance_Å": {"r²SCAN": 2.199, "LDA": 2.134, "PBE0": 2.194, "ωB97M-V": 2.203, "Hartree–Fock": 2.322, "MP2": 2.197, "CCSD(T)": 2.217, "ZBL": 2.854, "Kr–C": 2.244, "Molière": 2.228}, "formulas'_errors_in_%_of_r²SCAN's_distance": {"ZBL": 29.8, "Kr–C": 2.1, "Molière": 1.3}, "of_the_methods_but_Hartree–Fock": {"spread_in_%_of_r²SCAN's_distance": 3.7, "against_ZBL": "all stop the atoms closer together"}}, {"energy_eV": 3, "distance_Å": {"r²SCAN": 2.1, "LDA": 2.051, "PBE0": 2.096, "ωB97M-V": 2.102, "Hartree–Fock": 2.185, "MP2": 2.096, "CCSD(T)": 2.111, "ZBL": 2.446, "Kr–C": 1.989, "Molière": 1.989}, "formulas'_errors_in_%_of_r²SCAN's_distance": {"ZBL": 16.5, "Kr–C": -5.3, "Molière": -5.3}, "of_the_methods_but_Hartree–Fock": {"spread_in_%_of_r²SCAN's_distance": 2.9, "against_ZBL": "all stop the atoms closer together"}}, {"energy_eV": 10, "distance_Å": {"r²SCAN": 1.902, "LDA": 1.871, "PBE0": 1.899, "ωB97M-V": 1.903, "Hartree–Fock": 1.947, "MP2": 1.897, "CCSD(T)": 1.907, "ZBL": 2.024, "Kr–C": 1.713, "Molière": 1.732}, "formulas'_errors_in_%_of_r²SCAN's_distance": {"ZBL": 6.4, "Kr–C": -9.9, "Molière": -9.0}, "of_the_methods_but_Hartree–Fock": {"spread_in_%_of_r²SCAN's_distance": 1.9, "against_ZBL": "all stop the atoms closer together"}}, {"energy_eV": 30, "distance_Å": {"r²SCAN": 1.648, "LDA": 1.63, "PBE0": 1.645, "ωB97M-V": 1.648, "Hartree–Fock": 1.67, "MP2": 1.644, "CCSD(T)": 1.649, "ZBL": 1.671, "Kr–C": 1.467, "Molière": 1.5}, "formulas'_errors_in_%_of_r²SCAN's_distance": {"ZBL": 1.4, "Kr–C": -10.9, "Molière": -8.9}, "of_the_methods_but_Hartree–Fock": {"spread_in_%_of_r²SCAN's_distance": 1.2, "against_ZBL": "all stop the atoms closer together"}}, {"energy_eV": 100, "distance_Å": {"r²SCAN": 1.333, "LDA": 1.324, "PBE0": 1.332, "ωB97M-V": 1.333, "Hartree–Fock": 1.342, "MP2": 1.331, "CCSD(T)": 1.334, "ZBL": 1.327, "Kr–C": 1.205, "Molière": 1.253}, "formulas'_errors_in_%_of_r²SCAN's_distance": {"ZBL": -0.4, "Kr–C": -9.6, "Molière": -6.0}, "of_the_methods_but_Hartree–Fock": {"spread_in_%_of_r²SCAN's_distance": 0.7, "against_ZBL": "they disagree on the sign"}}, {"energy_eV": 300, "distance_Å": {"r²SCAN": 1.062, "LDA": 1.058, "PBE0": 1.062, "ωB97M-V": 1.063, "Hartree–Fock": 1.068, "MP2": 1.063, "CCSD(T)": 1.064, "ZBL": 1.054, "Kr–C": 0.977, "Molière": 1.033}, "formulas'_errors_in_%_of_r²SCAN's_distance": {"ZBL": -0.8, "Kr–C": -8.0, "Molière": -2.7}, "of_the_methods_but_Hartree–Fock": {"spread_in_%_of_r²SCAN's_distance": 0.6, "against_ZBL": "all stop the atoms farther apart"}}, {"energy_eV": 1000, "distance_Å": {"r²SCAN": 0.794, "LDA": 0.792, "PBE0": 0.794, "ωB97M-V": 0.795, "Hartree–Fock": 0.798, "ZBL": 0.794, "Kr–C": 0.744, "Molière": 0.803}, "formulas'_errors_in_%_of_r²SCAN's_distance": {"ZBL": -0.1, "Kr–C": -6.3, "Molière": 1.1}, "of_the_methods_but_Hartree–Fock": {"spread_in_%_of_r²SCAN's_distance": 0.3, "against_ZBL": "they disagree on the sign"}}, {"energy_eV": 3000, "distance_Å": {"r²SCAN": 0.581, "LDA": 0.58, "PBE0": 0.581, "ωB97M-V": 0.581, "Hartree–Fock": 0.582, "ZBL": 0.59, "Kr–C": 0.556, "Molière": 0.606}, "formulas'_errors_in_%_of_r²SCAN's_distance": {"ZBL": 1.5, "Kr–C": -4.3, "Molière": 4.3}, "of_the_methods_but_Hartree–Fock": {"spread_in_%_of_r²SCAN's_distance": 0.2, "against_ZBL": "all stop the atoms closer together"}}]}, "momentum_transfer_cross_section": {"about": "The classical scattering integral of 1 − cos θ over the impact area, at that energy in the centre-of-mass frame, by our own quadrature. A calculated curve counts only where it's positive, so the pair's attraction is left out. The nuclear stopping is the energy that the moving atom loses to one at rest, integrated over the impact area, and so is that area times half its loss in a head-on collision. It's for the elements' mean masses, and leaves out electronic stopping.", "values": [{"energy_eV": 100, "area_Å²": {"r²SCAN": 6.43, "LDA": 6.34, "PBE0": 6.42, "ωB97M-V": 6.43, "Hartree–Fock": 6.53, "MP2": 6.41, "CCSD(T)": 6.44, "ZBL": 6.33, "Kr–C": 5.13, "Molière": 5.47}, "formulas'_errors_in_%_of_r²SCAN's_area": {"ZBL": -1.5, "Kr–C": -20.3, "Molière": -14.9}, "nuclear_stopping": {"I on Bi": {"energy_in_the_laboratory_eV": 161, "eV_Å²": {"r²SCAN": 486.0, "ZBL": 479.0}}, "Bi on I": {"energy_in_the_laboratory_eV": 265, "eV_Å²": {"r²SCAN": 800.0, "ZBL": 788.0}}}}, {"energy_eV": 300, "area_Å²": {"r²SCAN": 4.14, "LDA": 4.11, "PBE0": 4.14, "ωB97M-V": 4.15, "Hartree–Fock": 4.18, "MP2": 4.14, "CCSD(T)": 4.15, "ZBL": 4.06, "Kr–C": 3.45, "Molière": 3.81}, "formulas'_errors_in_%_of_r²SCAN's_area": {"ZBL": -2.1, "Kr–C": -16.8, "Molière": -8.2}, "nuclear_stopping": {"I on Bi": {"energy_in_the_laboratory_eV": 482, "eV_Å²": {"r²SCAN": 939.0, "ZBL": 920.0}}, "Bi on I": {"energy_in_the_laboratory_eV": 794, "eV_Å²": {"r²SCAN": 1550.0, "ZBL": 1520.0}}}}, {"energy_eV": 1000, "area_Å²": {"r²SCAN": 2.4, "LDA": 2.38, "PBE0": 2.4, "ωB97M-V": 2.4, "Hartree–Fock": 2.42, "ZBL": 2.36, "Kr–C": 2.07, "Molière": 2.38}, "formulas'_errors_in_%_of_r²SCAN's_area": {"ZBL": -1.5, "Kr–C": -13.8, "Molière": -0.9}, "nuclear_stopping": {"I on Bi": {"energy_in_the_laboratory_eV": 1607, "eV_Å²": {"r²SCAN": 1810.0, "ZBL": 1790.0}}, "Bi on I": {"energy_in_the_laboratory_eV": 2647, "eV_Å²": {"r²SCAN": 2980.0, "ZBL": 2940.0}}}}, {"energy_eV": 3000, "area_Å²": {"r²SCAN": 1.33, "LDA": 1.32, "PBE0": 1.33, "ωB97M-V": 1.33, "Hartree–Fock": 1.34, "ZBL": 1.35, "Kr–C": 1.19, "Molière": 1.41}, "formulas'_errors_in_%_of_r²SCAN's_area": {"ZBL": 1.5, "Kr–C": -10.0, "Molière": 6.4}, "nuclear_stopping": {"I on Bi": {"energy_in_the_laboratory_eV": 4822, "eV_Å²": {"r²SCAN": 3010.0, "ZBL": 3050.0}}, "Bi on I": {"energy_in_the_laboratory_eV": 7940, "eV_Å²": {"r²SCAN": 4960.0, "ZBL": 5030.0}}}}]}, "electronic_states": {"about": "In r²SCAN. The screening is the energy as a share of the bare nuclei's repulsion. The spin is the excess of electrons with one spin over those with the other, or 2S. Where S² is well over S(S + 1), the determinant mixes several spin states, and its spin needn't be the true ground state's. Other methods' spins are given where their lowest configuration's differs. A dipole is positive if the second atom's end is. The next configuration's energy is over the lowest's, and is given only where one that was run lies within 1 eV. It has to differ in its numbers of σ, π, δ or φ electrons, or of doubly filled orbitals.", "values": [{"distance_Å": 0.4, "screening": 0.0589, "electrons": "46 σ, 54 π, 28 δ, 8 φ", "spin": 2, "S²": 2.01, "highest_filled_level_eV": -5.23, "dipole_D": -1.03, "starts_tried": 11}, {"distance_Å": 0.45, "screening": 0.0467, "electrons": "46 σ, 54 π, 28 δ, 8 φ", "spin": 2, "S²": 2.01, "highest_filled_level_eV": -5.05, "dipole_D": -1.06, "starts_tried": 14}, {"distance_Å": 0.5, "screening": 0.0378, "electrons": "46 σ, 54 π, 28 δ, 8 φ", "spin": 2, "S²": 2.0, "highest_filled_level_eV": -4.93, "dipole_D": -0.56, "starts_tried": 16}, {"distance_Å": 0.6, "screening": 0.0256, "electrons": "46 σ, 56 π, 26 δ, 8 φ", "spin": 0, "S²": 1.01, "highest_filled_level_eV": -4.92, "dipole_D": -0.8, "spin_in_other_methods": {"LDA": 2, "PBE0": 2, "ωB97M-V": 2, "Hartree–Fock": 2}, "starts_tried": 24}, {"distance_Å": 0.7, "screening": 0.0175, "electrons": "47 σ, 56 π, 28 δ, 5 φ", "spin": 2, "S²": 2.0, "highest_filled_level_eV": -2.49, "dipole_D": 0.61, "spin_in_other_methods": {"PBE0": 6, "ωB97M-V": 6, "Hartree–Fock": 6}, "next_configuration_eV": 0.01, "starts_tried": 32}, {"distance_Å": 0.8, "screening": 0.0123, "electrons": "49 σ, 57 π, 26 δ, 4 φ", "spin": 4, "S²": 6.03, "highest_filled_level_eV": -3.35, "dipole_D": -0.67, "spin_in_other_methods": {"Hartree–Fock": 6}, "next_configuration_eV": 0.26, "starts_tried": 28}, {"distance_Å": 0.9, "screening": 0.00877, "electrons": "51 σ, 57 π, 24 δ, 4 φ", "spin": 2, "S²": 2.02, "highest_filled_level_eV": -2.42, "dipole_D": 1.33, "spin_in_other_methods": {"ωB97M-V": 0}, "next_configuration_eV": 0.05, "starts_tried": 22}, {"distance_Å": 1.0, "screening": 0.00622, "electrons": "50 σ, 58 π, 24 δ, 4 φ", "spin": 2, "S²": 2.02, "highest_filled_level_eV": -2.74, "dipole_D": -0.5, "next_configuration_eV": 0.88, "starts_tried": 18}, {"distance_Å": 1.1, "screening": 0.00443, "electrons": "50 σ, 58 π, 24 δ, 4 φ", "spin": 2, "S²": 2.02, "highest_filled_level_eV": -3.02, "dipole_D": -1.05, "next_configuration_eV": 0.96, "starts_tried": 15}, {"distance_Å": 1.2, "screening": 0.0032, "electrons": "50 σ, 58 π, 24 δ, 4 φ", "spin": 2, "S²": 2.02, "highest_filled_level_eV": -3.28, "dipole_D": -1.28, "next_configuration_eV": 0.98, "starts_tried": 16}, {"distance_Å": 1.3, "screening": 0.00233, "electrons": "50 σ, 58 π, 24 δ, 4 φ", "spin": 2, "S²": 2.01, "highest_filled_level_eV": -3.5, "dipole_D": -1.41, "next_configuration_eV": 1.0, "starts_tried": 16}, {"distance_Å": 1.4, "screening": 0.00171, "electrons": "50 σ, 58 π, 24 δ, 4 φ", "spin": 2, "S²": 2.01, "highest_filled_level_eV": -3.67, "dipole_D": -1.52, "starts_tried": 10}, {"distance_Å": 1.5, "screening": 0.00125, "electrons": "50 σ, 58 π, 24 δ, 4 φ", "spin": 2, "S²": 2.01, "highest_filled_level_eV": -3.8, "dipole_D": -1.59, "starts_tried": 10}, {"distance_Å": 1.6, "screening": 0.000913, "electrons": "50 σ, 58 π, 24 δ, 4 φ", "spin": 2, "S²": 2.01, "highest_filled_level_eV": -3.91, "dipole_D": -1.61, "starts_tried": 10}, {"distance_Å": 1.8, "screening": 0.000456, "electrons": "50 σ, 58 π, 24 δ, 4 φ", "spin": 2, "S²": 2.01, "highest_filled_level_eV": -4.12, "dipole_D": -1.44, "starts_tried": 10}, {"distance_Å": 2.0, "screening": 0.000188, "electrons": "50 σ, 58 π, 24 δ, 4 φ", "spin": 2, "S²": 2.01, "highest_filled_level_eV": -4.35, "dipole_D": -0.98, "starts_tried": 8}, {"distance_Å": 2.2, "screening": 3.42e-05, "electrons": "50 σ, 58 π, 24 δ, 4 φ", "spin": 2, "S²": 2.01, "highest_filled_level_eV": -4.62, "dipole_D": -0.29, "starts_tried": 8}, {"distance_Å": 2.4, "screening": -4.92e-05, "electrons": "50 σ, 58 π, 24 δ, 4 φ", "spin": 2, "S²": 2.01, "highest_filled_level_eV": -4.9, "dipole_D": 0.53, "starts_tried": 10}, {"distance_Å": 2.6, "screening": -8.99e-05, "electrons": "50 σ, 58 π, 24 δ, 4 φ", "spin": 2, "S²": 2.01, "highest_filled_level_eV": -5.19, "dipole_D": 1.41, "starts_tried": 11}]}, "convergence_with_the_basis": [{"distance_Å": 0.6, "r²SCAN_eV": {"double_zeta": 2751.5, "triple_zeta": 2698.7, "quadruple_zeta": 2682.6}, "triple_over_quadruple_in_%": 0.6}, {"distance_Å": 1.1, "r²SCAN_eV": {"double_zeta": 259.8, "triple_zeta": 255.3, "quadruple_zeta": 254.4}, "triple_over_quadruple_in_%": 0.4}, {"distance_Å": 1.6, "r²SCAN_eV": {"double_zeta": 36.65, "triple_zeta": 36.15, "quadruple_zeta": 35.89}, "triple_over_quadruple_in_%": 0.7}, {"distance_Å": 2.0, "r²SCAN_eV": {"double_zeta": 6.043, "triple_zeta": 5.946, "quadruple_zeta": 5.872}, "triple_over_quadruple_in_%": 1.2}], "against_VASP": {"about": "How close VASP's PAW files can come. These are other runs than those above: r²SCAN without spin and with Fermi smearing of 0.3 eV, for the pair and its atoms, so that both codes treat spin and occupations alike. The values are free energies. VASP had its PBE-made files, a cubic box of 11 Å and the stated cutoff. Its error is against PySCF with all electrons, and includes those of its frozen cores, its overlapping spheres, its cutoff and its box, and that of PySCF's basis. The box's reached 3.5% in tests with Cs, at 3 eV. VASP's error is given as a percentage only where the all-electron repulsion is over 3 eV. A null is a run that didn't converge or finish, as VASP's may not where its spheres overlap far.", "values": [{"distance_Å": 1.1, "all_electrons_eV": 255.0, "VASP_eV": {"I and Bi at 400 eV": 160.8, "I and Bi_d at 400 eV": 170.0, "I_sv_GW and Bi_sv_GW at 900 eV": 251.0}, "error_in_%": {"I and Bi at 400 eV": -36.9, "I and Bi_d at 400 eV": -33.3, "I_sv_GW and Bi_sv_GW at 900 eV": -1.6}}, {"distance_Å": 1.2, "all_electrons_eV": 168.4, "VASP_eV": {"I and Bi at 400 eV": 129.5, "I and Bi_d at 400 eV": 130.9, "I_sv_GW and Bi_sv_GW at 900 eV": 168.7}, "error_in_%": {"I and Bi at 400 eV": -23.1, "I and Bi_d at 400 eV": -22.3, "I_sv_GW and Bi_sv_GW at 900 eV": 0.2}}, {"distance_Å": 1.3, "all_electrons_eV": 113.2, "VASP_eV": {"I and Bi at 400 eV": 101.7, "I and Bi_d at 400 eV": 99.66, "I_sv_GW and Bi_sv_GW at 900 eV": 115.5}, "error_in_%": {"I and Bi at 400 eV": -10.1, "I and Bi_d at 400 eV": -11.9, "I_sv_GW and Bi_sv_GW at 900 eV": 2.1}}, {"distance_Å": 1.4, "all_electrons_eV": 76.98, "VASP_eV": {"I and Bi at 400 eV": 77.56, "I and Bi_d at 400 eV": 74.05, "I_sv_GW and Bi_sv_GW at 900 eV": 79.25}, "error_in_%": {"I and Bi at 400 eV": 0.7, "I and Bi_d at 400 eV": -3.8, "I_sv_GW and Bi_sv_GW at 900 eV": 2.9}}, {"distance_Å": 1.5, "all_electrons_eV": 52.6, "VASP_eV": {"I and Bi at 400 eV": 57.1, "I and Bi_d at 400 eV": 53.01, "I_sv_GW and Bi_sv_GW at 900 eV": 53.96}, "error_in_%": {"I and Bi at 400 eV": 8.6, "I and Bi_d at 400 eV": 0.8, "I_sv_GW and Bi_sv_GW at 900 eV": 2.6}}, {"distance_Å": 1.6, "all_electrons_eV": 35.8, "VASP_eV": {"I and Bi at 400 eV": 40.24, "I and Bi_d at 400 eV": 36.54, "I_sv_GW and Bi_sv_GW at 900 eV": 36.35}, "error_in_%": {"I and Bi at 400 eV": 12.4, "I and Bi_d at 400 eV": 2.1, "I_sv_GW and Bi_sv_GW at 900 eV": 1.6}}, {"distance_Å": 1.8, "all_electrons_eV": 15.69, "VASP_eV": {"I and Bi at 400 eV": 17.49, "I and Bi_d at 400 eV": 15.81, "I_sv_GW and Bi_sv_GW at 900 eV": 15.74}, "error_in_%": {"I and Bi at 400 eV": 11.5, "I and Bi_d at 400 eV": 0.8, "I_sv_GW and Bi_sv_GW at 900 eV": 0.3}}, {"distance_Å": 2.0, "all_electrons_eV": 5.619, "VASP_eV": {"I and Bi at 400 eV": 6.106, "I and Bi_d at 400 eV": 5.578, "I_sv_GW and Bi_sv_GW at 900 eV": 5.61}, "error_in_%": {"I and Bi at 400 eV": 8.7, "I and Bi_d at 400 eV": -0.7, "I_sv_GW and Bi_sv_GW at 900 eV": -0.2}}, {"distance_Å": 2.2, "all_electrons_eV": 0.688, "VASP_eV": {"I and Bi at 400 eV": 0.83, "I and Bi_d at 400 eV": 0.658, "I_sv_GW and Bi_sv_GW at 900 eV": 0.678}}, {"distance_Å": 2.4, "all_electrons_eV": -1.559, "VASP_eV": {"I and Bi at 400 eV": -1.52, "I and Bi_d at 400 eV": -1.575, "I_sv_GW and Bi_sv_GW at 900 eV": -1.567}}]}, "run_times": ["a free atom's levels in PySCF, in r²SCAN and then Hartree–Fock, to choose its frozen core, 2 runs (1 atoms): 10 to 11 s each on 16 vCPUs (AMD EPYC, Intel Xeon).", "all-electron runs of a free atom in PySCF: a search of its configurations in r²SCAN, and then LDA, PBE0, ωB97M-V, Hartree–Fock, MP2 and CCSD(T), 2 runs (1 atoms): 57 to 89 s each on 16 vCPUs (AMD EPYC).", "all-electron runs of the pair at each distance in PySCF: a search of its configurations in r²SCAN, and then LDA, PBE0, ωB97M-V, Hartree–Fock, MP2 and CCSD(T) (2 atoms): 4,871 s on 32 vCPUs (AMD EPYC).", "a search of the pair's configurations, in all-electron Hartree–Fock in PySCF (2 atoms): 1,471 s on 32 vCPUs (AMD EPYC).", "all-electron r²SCAN single points without spin in PySCF, of the pair and its atoms (2 atoms): 362 s on 16 vCPUs (AMD EPYC)."]}